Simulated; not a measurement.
{"formula": "VW2", "space_group": "I4/mmm", "property": "Bader charges", "method": {"name": "r²SCAN, with Bader's analysis of the density", "program": "our DFT code", "known_error": "In our tests on over 100 crystals, our DFT code's and VASP's mean charges of an element differed by 0.01 e in the median, and by about 0.3 e at most, in perchlorates, where our DFT code's match a calculation with all the electrons."}, "notes": ["A Bader charge is not an oxidation state: in a salt it's usually smaller, and in an alloy it also counts how the atoms share the space.", "Our own script averages the atoms' charges, and gives any maximum of the density on a bond between two like atoms of a non-metal or metalloid to those atoms.", "Electrons between the atoms, as in an electride, count as an atom's unless the density has a maximum there.", "The values leave out spin–orbit coupling."], "structure": {"cell": {"a": 3.106, "c": 9.283}, "sites": [["V", "2a", 0, 0, 0], ["W", "4e", 0, 0, 0.3352]], "relaxed_in": "r²SCAN", "starting_structure": "a calculated one from the Open Quantum Materials Database"}, "values": {"mean_charges_e": {"V": 0.78, "W": -0.39}, "mean_basin_volumes_Å3": {"V": 10.2, "W": 17.3}}, "ground_state": {"method": "r²SCAN", "program": "our DFT code", "energy_above_hull_meV_per_atom": 0, "magnetic_order": "none"}, "run_times": {"this_property": ["Our DFT code, r²SCAN single point with Bader charges (3 atoms, 4,500 k-points): 15 s on 4 vCPUs (AMD EPYC)."]}}